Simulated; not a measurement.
{"formula": "HfZrO4", "space_group": "Cmmm", "property": "a dopant's or impurity's charge states, levels and formation energy", "of": {"defect": "interstitial K"}, "series": ["Guests between the atoms in HfZrO4 (Cmmm)", "K between the atoms in different crystals"], "results": {"r²SCAN": {"method": {"name": "r²SCAN supercell at one k-point, searched from several starting structures in PBEsol, with more supplied afterwards, corrected for its size, and set against HSE06's band edges, with the energies of the states that are stable or nearly so from a larger supercell of 144 atoms", "program": "VASP 6.6.1 for the supercells and the alignment of the band edges, and our DFT code for the host's permittivities, gap in HSE06 and competing phases, with our own scripts for the search, the relaxations and the size correction", "known_error": "As it's run here, against 10 measured levels of interstitials (all in Si or Ge), this method was 0.08 eV off on average, or 7% of the gap (18% at worst), where guessing mid-gap is 27% off. Any that it didn't find in the gap (2) count as at its edge. That passed our mark. The tests of the method as it's run here weren't blind: the calculation, and our rules for which values count, were refined after results on those cases had been seen, though nothing was fitted to them. Formation energies were checked only for 8 interstitial 3d metals in Si, and were 0.43 eV (16%) from measured ones on average, and mostly too low.", "formation_energies": "They are VASP's, all raised by 0.04 eV, which is our DFT code's difference from it on single points at a charge of +1, each with its own elements. That is because VASP's PAW files here are lighter."}, "values": {"host_band_gap_in_HSE06_eV": 5.3, "stable_charges": [1, 0], "further_charges_may_be_stable": true, "transition_levels": [{"charges": "+1/0", "above_valence_band_eV": 4.43, "below_conduction_band_eV": 0.87}], "formation_energy_with_fermi_level_at_valence_band_top_eV": {"+1": 0.62, "0": 5.05}, "formation_energy_with_fermi_level_in_mid_gap_eV": 3.27, "growth_for_these_energies": {"favours_the_defect": "most", "chemical_potentials_from_elements_at_0_K_eV": {"K": -0.03}, "in_equilibrium_with": ["the phases into which the crystal would decompose, in its place", "solid ZrO (structure by analogy)", "solid K₄Hf₅O₁₂ from the Materials Project", "solid ZrO₂ from the Materials Project", "solid HfO₂ from the Materials Project"]}, "unpaired_electrons": {"+1": 0, "0": 1}, "capture_of_a_carrier": {"charge_before": 0, "captures": "hole", "zero_phonon_line_eV": 4.43, "relaxation_energy_eV": 1.3, "mean_phonon_energy_meV": null, "huang_rhys_factor": null, "classical_barrier_to_nonradiative_capture_eV": null, "emission_peak_if_radiative_eV": 3.13, "emission_width_at_300_K_eV": null}}, "bader_charges": {"method": "Bader's partition of r²SCAN's density in our DFT code, on VASP's structures and spins, in units of e. They are usually much smaller than formal charges.", "by_the_cell's_charge": {"+1": {"guest": 0.78, "nearest_neighbours": [{"element": "O", "count": 6, "mean_charge": -1.32, "in_the_perfect_crystal": -1.37}]}, "0": {"guest": 0.78, "nearest_neighbours": [{"element": "O", "count": 6, "mean_charge": -1.33, "in_the_perfect_crystal": -1.36}]}, "−1": {"guest": 0.77, "nearest_neighbours": [{"element": "O", "count": 6, "mean_charge": -1.34, "in_the_perfect_crystal": -1.36}]}, "−2": {"guest": 0.77, "nearest_neighbours": [{"element": "O", "count": 6, "mean_charge": -1.34, "in_the_perfect_crystal": -1.36}]}, "−3": {"guest": 0.77, "nearest_neighbours": [{"element": "O", "count": 6, "mean_charge": -1.35, "in_the_perfect_crystal": -1.36}]}}}, "second_code": {"method": "Our DFT code repeated the stable states in r²SCAN as single points on VASP's structures and spins, with its own PAW files and its own energies of the elements. It then searched each for a lower electronic state, with the spin free and the atoms held. The structures, the band edges, any change in a larger supercell and any hydrogen-like estimate are taken from the first calculation, so those aren't checked.", "levels_above_valence_band": {"(+1/0)": {"VASP_eV": 4.43, "dft_eV": 4.46, "difference_as_percent_of_the_gap": 0.5}}, "formation_energy_from_the_elements_in_mid_gap": {"VASP_eV": 3.2, "dft_eV": 3.24, "difference_as_percent": 1.2}, "search_by_charge": {"+1": "It found no state more than 0.05 eV lower.", "0": "It found no state more than 0.05 eV lower.", "−1": "It found no state more than 0.05 eV lower.", "−2": "It found no state more than 0.05 eV lower.", "−3": "It found no state more than 0.05 eV lower."}}}, "HSE06": {"method": {"name": "HSE06 supercell at one k-point, with the atoms relaxed from where r²SCAN left them after a search in PBEsol, and also from where the other hybrid did, and from the structures that were supplied afterwards, and corrected for its size, with r²SCAN's changes of energy in a larger supercell of 144 atoms", "program": "Our DFT code, after the semilocal runs in VASP 6.6.1, with our own scripts for the search, the relaxations and the size correction", "known_error": "As it's run here, against 9 measured levels of interstitials (all in Si or Ge), this method was 0.13 eV off on average, or 12% of the gap (28% at worst), where guessing mid-gap is 26% off. Any that it didn't find in the gap (2) count as at its edge. That missed our pass mark, since it lacked over a fifth of the levels. It gave no value for 1 more. The tests of the method as it's run here weren't blind: the calculation, and our rules for which values count, were refined after results on those cases had been seen, though nothing was fitted to them."}, "values": {"host_band_gap_eV": 5.36, "stable_charges": [1, 0], "further_charges_may_be_stable": true, "transition_levels": [{"charges": "+1/0", "above_valence_band_eV": 4.56, "below_conduction_band_eV": 0.8}], "capture_of_a_carrier": {"charge_before": 0, "captures": "hole", "zero_phonon_line_eV": 4.56, "relaxation_energy_eV": 1.29, "mean_phonon_energy_meV": null, "huang_rhys_factor": null, "classical_barrier_to_nonradiative_capture_eV": null, "emission_peak_if_radiative_eV": 3.26, "emission_width_at_300_K_eV": null}}}, "DD-RSH-CAM": {"method": {"name": "DD-RSH-CAM supercell at one k-point, with the atoms relaxed from where r²SCAN left them after a search in PBEsol, and also from where the other hybrid did, and from the structures that were supplied afterwards, and corrected for its size, with r²SCAN's changes of energy in a larger supercell of 144 atoms", "program": "Our DFT code, after the semilocal runs in VASP 6.6.1, with our own scripts for the search, the relaxations and the size correction", "known_error": "As it's run here, against 9 measured levels of interstitials (all in Si or Ge), this method was 0.23 eV off on average, or 20% of the gap (54% at worst), and mostly too high, where guessing mid-gap is 26% off. Any that it didn't find in the gap (2) count as at its edge. That missed our pass mark, since it lacked over a fifth of the levels. It gave no value for 1 more. The tests of the method as it's run here weren't blind: the calculation, and our rules for which values count, were refined after results on those cases had been seen, though nothing was fitted to them."}, "values": {"host_band_gap_eV": 6.52, "stable_charges": [1, 0], "further_charges_may_be_stable": true, "transition_levels": [{"charges": "+1/0", "above_valence_band_eV": 5.34, "below_conduction_band_eV": 1.18}], "capture_of_a_carrier": {"charge_before": 0, "captures": "hole", "zero_phonon_line_eV": 5.34, "relaxation_energy_eV": 1.47, "mean_phonon_energy_meV": null, "huang_rhys_factor": null, "classical_barrier_to_nonradiative_capture_eV": null, "emission_peak_if_radiative_eV": 3.88, "emission_width_at_300_K_eV": null}}}}, "agreement": "The functionals r²SCAN, HSE06 and DD-RSH-CAM agree that this defect can turn positive (a donor level), and that it is stable at a charge of +1 and 0. A level counts here however deep it is, and needn't dope the crystal. Further charges may be stable in each. The one level that can be compared is (+1/0): r²SCAN, HSE06 and DD-RSH-CAM put it 84%, 85% and 82% of the way up their gaps, and differ by 3% of the gap. These results aren't independent: they share the structures that were supplied, the hybrids otherwise start from r²SCAN's structures and spins, or from each other's, and try no other charge, and r²SCAN takes HSE06's band edges.", "formation_energy_from_the_elements_in_mid_gap": {"about": "The guest comes from its element at 0 K, and any atom that it replaces returns to its own, so no compound limits their chemical potentials. The Fermi level is in the middle of HSE06's gap, and each method has its own lowest charge there. The elements have r²SCAN's structures and magnetic orders in each method, but for weak moments and moves worth under 0.05 eV, and any change that r²SCAN found in a larger supercell is added in each. Unless it's noted otherwise, the r²SCAN and rev-vdW-DF2 values are VASP's, shifted by our DFT code's difference from it on single points in r²SCAN. The HSE06 value comes from the same code and supercells as its levels, with no dispersion forces. The rev-vdW-DF2 value comes from single points in VASP on r²SCAN's structures and spins, at each charge within 0.5 eV of the lowest in r²SCAN. HSE06's and rev-vdW-DF2's formation energies haven't been checked against measurements.", "r²SCAN": {"program": "VASP, shifted towards our DFT code", "charge": 1, "energy_eV": 3.24}, "HSE06": {"program": "our DFT code", "charge": 1, "energy_eV": 3.5, "by_charge_with_fermi_level_at_valence_band_top_eV": {"+1": 0.82, "0": 5.38}}, "rev-vdW-DF2": {"program": "VASP, shifted towards our DFT code", "charge": 1, "energy_eV": 3.15}, "agreement": {"on_the_sign": "they agree", "spread_eV": 0.35, "spread_as_percent_of_the_mean_size": 11}}, "explaining_quantities": {"about": "These are for the first supercell, and the charges that came out stable, except those whose energy is only an estimate. Each functional relaxes from the last one's structure, and stops once it's predicted to gain under 8 meV more (16 in r²SCAN, after its first step), so distances may be a few hundredths of an Å off its own minimum, or still the last one's. One k-point can split bonds that should be equal, by as much as 6% for a soft centre in a narrow gap, and so a splitting of that size doesn't show a real distortion. A guest's move off its site may be false too. Orbitals are Kohn–Sham ones at the supercell's one k-point, which misses the band edges, and count from that functional's own valence-band top with no correction for the cell's charge, so they aren't transition levels. The nearest atoms needn't all be bonded.", "host_band_edges_on_r²SCAN's_structure_with_the_mean_potentials_aligned": {"r²SCAN": {"valence_band_top_eV": 0.0, "conduction_band_bottom_eV": 4.17}, "HSE06": {"valence_band_top_eV": -0.7, "conduction_band_bottom_eV": 4.59}}, "host_static_permittivity_in_r²SCAN_principal_values": [27.3, 30.3, 32.2], "r²SCAN": {"moments_and_shares": "within VASP's atomic spheres", "by_charge": {"+1": {"nearest_atoms_Å": {"O": [2.3, 2.32, 2.32, 2.55, 2.75, 2.76, 2.82], "Hf": [2.87]}, "largest_move_of_a_host_atom_Å": 2.13, "the_cell's_moment_μB": 0, "highest_filled_orbital": {"eV": -0.06, "percent_on_the_guest": 1}, "lowest_empty_orbital": {"eV": 4.28, "percent_on_the_guest": 0}}, "0": {"no_atom_moved_in_this_functional": true, "nearest_atoms_Å": {"O": [2.31, 2.31, 2.31, 2.54, 2.72, 2.72]}, "largest_move_of_a_host_atom_Å": 2.27, "the_cell's_moment_μB": 1, "moment_on_the_guest_μB": 0.01, "highest_filled_orbital": {"eV": 3.01, "percent_on_the_guest": 1}, "lowest_empty_orbital": {"eV": 3.98, "percent_on_the_guest": 1}}, "-1": {"is_settled": false, "nearest_atoms_Å": {"O": [2.32, 2.32, 2.32, 2.51, 2.69, 2.69]}, "largest_move_of_a_host_atom_Å": 2.35, "the_cell's_moment_μB": 0, "highest_filled_orbital": {"eV": 3.42, "percent_on_the_guest": 1}, "lowest_empty_orbital": {"eV": 4.33, "percent_on_the_guest": 0}}, "-2": {"is_settled": false, "nearest_atoms_Å": {"O": [2.32, 2.32, 2.32, 2.5, 2.65, 2.66]}, "largest_move_of_a_host_atom_Å": 2.39, "the_cell's_moment_μB": 1, "moment_on_the_guest_μB": 0.0, "highest_filled_orbital": {"eV": 3.63, "percent_on_the_guest": 0}, "lowest_empty_orbital": {"eV": 4.25, "percent_on_the_guest": 0}}, "-3": {"is_settled": false, "nearest_atoms_Å": {"O": [2.31, 2.33, 2.33, 2.48, 2.62, 2.62]}, "largest_move_of_a_host_atom_Å": 2.39, "the_cell's_moment_μB": 0, "highest_filled_orbital": {"eV": 3.56, "percent_on_the_guest": 0}, "lowest_empty_orbital": {"eV": 4.31, "percent_on_the_guest": 0}}}}, "HSE06": {"moments_and_shares": "Hirshfeld's and Voronoi's, in our DFT code", "by_charge": {"+1": {"nearest_atoms_Å": {"O": [2.3, 2.31, 2.31, 2.56, 2.77, 2.77, 2.81]}, "largest_move_of_a_host_atom_Å": 2.13, "the_cell's_moment_μB": 0, "highest_filled_orbital": {"eV": -0.07, "percent_on_the_guest": 0}, "lowest_empty_orbital": {"eV": 5.45, "percent_on_the_guest": 0}}, "0": {"nearest_atoms_Å": {"O": [2.31, 2.32, 2.32, 2.54, 2.72, 2.72]}, "largest_move_of_a_host_atom_Å": 2.28, "the_cell's_moment_μB": 1, "moment_on_the_guest_μB": 0.01, "highest_filled_orbital": {"eV": 3.58, "percent_on_the_guest": 1}, "lowest_empty_orbital": {"eV": 5.15, "percent_on_the_guest": 1}}, "-1": {"is_settled": false, "nearest_atoms_Å": {"O": [2.32, 2.33, 2.33, 2.51, 2.69, 2.69]}, "largest_move_of_a_host_atom_Å": 2.36, "the_cell's_moment_μB": 0, "highest_filled_orbital": {"eV": 3.94, "percent_on_the_guest": 1}, "lowest_empty_orbital": {"eV": 5.5, "percent_on_the_guest": 0}}, "-2": {"is_settled": false, "nearest_atoms_Å": {"O": [2.32, 2.33, 2.33, 2.49, 2.65, 2.65]}, "largest_move_of_a_host_atom_Å": 2.39, "the_cell's_moment_μB": 1, "moment_on_the_guest_μB": 0.01, "highest_filled_orbital": {"eV": 4.11, "percent_on_the_guest": 0}, "lowest_empty_orbital": {"eV": 5.37, "percent_on_the_guest": 0}}, "-3": {"is_settled": false, "nearest_atoms_Å": {"O": [2.31, 2.34, 2.34, 2.48, 2.62, 2.63]}, "largest_move_of_a_host_atom_Å": 2.39, "the_cell's_moment_μB": 0, "highest_filled_orbital": {"eV": 4.08, "percent_on_the_guest": 0}, "lowest_empty_orbital": {"eV": 5.45, "percent_on_the_guest": 0}}}}, "DD-RSH-CAM": {"moments_and_shares": "Hirshfeld's and Voronoi's, in our DFT code", "by_charge": {"+1": {"nearest_atoms_Å": {"O": [2.3, 2.31, 2.31, 2.57, 2.76, 2.76, 2.81], "Hf": [2.86]}, "largest_move_of_a_host_atom_Å": 2.13, "the_cell's_moment_μB": 0, "highest_filled_orbital": {"eV": -0.07, "percent_on_the_guest": 0}, "lowest_empty_orbital": {"eV": 6.62, "percent_on_the_guest": 0}}, "0": {"nearest_atoms_Å": {"O": [2.3, 2.32, 2.32, 2.55, 2.72, 2.72]}, "largest_move_of_a_host_atom_Å": 2.29, "the_cell's_moment_μB": 1, "moment_on_the_guest_μB": 0.01, "highest_filled_orbital": {"eV": 3.85, "percent_on_the_guest": 1}, "lowest_empty_orbital": {"eV": 6.28, "percent_on_the_guest": 1}}, "-1": {"is_settled": false, "nearest_atoms_Å": {"O": [2.32, 2.33, 2.33, 2.52, 2.69, 2.69]}, "largest_move_of_a_host_atom_Å": 2.38, "the_cell's_moment_μB": 0, "highest_filled_orbital": {"eV": 4.31, "percent_on_the_guest": 1}, "lowest_empty_orbital": {"eV": 6.68, "percent_on_the_guest": 0}}, "-2": {"is_settled": false, "nearest_atoms_Å": {"O": [2.31, 2.33, 2.33, 2.51, 2.65, 2.65]}, "largest_move_of_a_host_atom_Å": 2.39, "the_cell's_moment_μB": 1, "moment_on_the_guest_μB": 0.01, "highest_filled_orbital": {"eV": 4.54, "percent_on_the_guest": 0}, "lowest_empty_orbital": {"eV": 6.55, "percent_on_the_guest": 0}}, "-3": {"is_settled": false, "nearest_atoms_Å": {"O": [2.32, 2.34, 2.34, 2.5, 2.63, 2.63]}, "largest_move_of_a_host_atom_Å": 2.39, "the_cell's_moment_μB": 0, "highest_filled_orbital": {"eV": 4.59, "percent_on_the_guest": 0}, "lowest_empty_orbital": {"eV": 6.62, "percent_on_the_guest": 0}}}}}, "structure": {"host": {"relaxed_in": "r²SCAN", "relaxed_by": "our DFT code", "cell": {"a": 6.855, "b": 6.871, "c": 3.238}, "sites": [["Hf", "2a", 0, 0, 0], ["Zr", "2c", 0.5, 0, 0.5], ["O", "4g", 0.3043, 0, 0], ["O", "4j", 0, 0.1935, 0.5]], "starting_structure": "a calculated one from the Materials Project"}, "defect_in_r²SCAN": {"supercell_vectors_Å": [[6.855, -6.871, 0.0], [-6.855, -6.871, 0.0], [0.0, 0.0, -9.715]], "the_16_nearest_atoms_from_the_guest_by_charge_Å": {"+1": [["O", -2.11, 0.91, 0.0], ["O", 0.15, -0.79, 2.18], ["O", 0.15, -0.79, -2.18], ["O", 2.48, 0.58, 0.0], ["O", 0.4, 2.23, -1.56], ["O", 0.4, 2.23, 1.56], ["O", -1.16, -2.57, 0.0], ["Hf", 1.64, 2.35, 0.0], ["O", 1.47, -2.53, 0.0], ["Zr", 0.18, -2.7, -1.68], ["Zr", 0.18, -2.7, 1.69], ["Hf", 0.22, 0.85, -3.22], ["Hf", 0.22, 0.85, 3.22], ["Zr", -3.25, 0.85, -1.62], ["Zr", -3.25, 0.85, 1.62], ["O", -1.88, 0.92, -3.21]], "0": [["O", 0.84, -2.15, 0.0], ["O", -0.88, 0.13, 2.13], ["O", -0.88, 0.13, -2.13], ["O", 0.46, 2.5, 0.0], ["O", 2.18, 0.39, 1.58], ["O", 2.19, 0.39, -1.58], ["Zr", 2.32, 1.74, 0.0], ["O", -2.66, -1.17, 0.0], ["O", -2.62, 1.42, 0.0], ["Hf", -2.79, 0.12, 1.67], ["Hf", -2.79, 0.12, -1.67], ["Zr", 0.75, 0.21, 3.21], ["Zr", 0.75, 0.21, -3.21], ["Hf", 0.74, -3.26, 1.62], ["Hf", 0.74, -3.26, -1.62], ["O", 0.82, -1.93, -3.21]], "-1, not settled": [["O", 0.83, -2.16, 0.0], ["O", -0.92, 0.09, 2.13], ["O", -0.93, 0.09, -2.13], ["O", 0.39, 2.48, 0.01], ["O", 2.13, 0.37, 1.6], ["O", 2.14, 0.37, -1.59], ["Zr", 2.31, 1.79, 0.0], ["O", -2.71, -1.2, 0.0], ["O", -2.67, 1.38, 0.0], ["Hf", -2.83, 0.06, -1.65], ["Hf", -2.83, 0.07, 1.66], ["Zr", 0.71, 0.18, 3.2], ["Zr", 0.71, 0.18, -3.2], ["Hf", 0.69, -3.28, 1.62], ["Hf", 0.69, -3.28, -1.62], ["O", 0.79, -1.95, -3.22]], "-2, not settled": [["O", 0.8, -2.17, 0.0], ["O", -0.94, 0.12, 2.12], ["O", -0.94, 0.12, -2.12], ["O", 0.25, 2.48, 0.0], ["O", 2.08, 0.36, 1.6], ["O", 2.09, 0.36, -1.6], ["O", -2.7, -1.17, 0.0], ["Zr", 2.31, 1.85, 0.0], ["O", -2.69, 1.42, 0.0], ["Zr", 0.7, 0.18, 3.19], ["Zr", 0.7, 0.18, -3.2], ["Hf", -2.85, 0.11, 1.65], ["Hf", -2.85, 0.11, -1.65], ["Hf", 0.7, -3.29, 1.61], ["Hf", 0.7, -3.29, -1.61], ["O", 0.78, -1.95, -3.22]], "-3, not settled": [["O", 0.74, -2.19, 0.0], ["O", -0.95, 0.15, 2.12], ["O", -0.95, 0.14, -2.12], ["O", 0.19, 2.47, 0.0], ["O", 2.04, 0.33, 1.62], ["O", 2.04, 0.32, -1.62], ["O", -2.69, -1.13, 0.0], ["Zr", 2.33, 1.84, 0.0], ["O", -2.7, 1.46, 0.0], ["Zr", 0.69, 0.17, 3.2], ["Zr", 0.69, 0.17, -3.2], ["Hf", -2.86, 0.15, 1.64], ["Hf", -2.86, 0.15, -1.64], ["Hf", 0.71, -3.31, -1.61], ["Hf", 0.71, -3.32, 1.61], ["O", 0.77, -1.97, 3.21]]}}}, "notes": {"on all the methods": ["Charges from +1 to −3 were calculated, in a supercell of 72 atoms whose images lie 9.7 Å apart. There, at one mean-value k-point, away from Γ, VASP relaxed 152 defect structures with PBEsol, and then, with r²SCAN, the best at each charge that the defect held. A relaxation stops, often at its first step in the second functional, once it is predicted to gain under 4 meV more in the first or 8 meV in the second (16 after its first step), and that gain is counted. One that runs out of steps may have up to 50 meV left. The size correction (after Kumagai and Oba) uses a static permittivity of 27 to 32 by axis. Of the structures in PBEsol, 112 began from random places, at charges of +1, 0, −1, −2 and −3, and 41 of these came to no usable end. An earlier best structure at each such charge was also relaxed further in PBEsol, towards a tolerance of 0.2 meV. Where PBEsol left other forms near the best there, the lowest few were relaxed in r²SCAN too. Last, seven in PBEsol began from the best structure of a nearby charge. That stage, with its finds carried to nearby charges, lowered the first supercell's own state by 0.35 eV at −3. Since the first supercell's size can decide between close structures, one more of them, at a charge of 0, was relaxed in r²SCAN in a larger one too. No clearly lower state came of that. After all that, five more structures were supplied, since other runs of ours suggested a lower state or a further stable charge. At +1 and −3 there were two that we had reached by relaxations, at this charge or others, from a starting structure with the guest in a host atom's place and that atom beside it. At 0, −1 and −2 there were three that we had reached by relaxations, at this charge or others, from a structure that our searches by DFT had found for another guest in this crystal. Each was relaxed in r²SCAN in the first supercell and, if it was sound there, in the larger one, which decides. That lowered r²SCAN's own state by 0.24 eV at +1, 0.49 eV at 0, 1.23 eV at −1, 0.79 eV at −2 and 1.01 eV at −3. Each form that we had reached so was also tried in PBEsol at any nearby charge where it seemed promising, and only the best were supplied.", "But for what was supplied, only its likeliest places and some random ones were calculated, so a lower one may have been missed.", "A guest that takes a host atom's site, and leaves that atom between the others, can count as this defect too, but the search often misses such forms. The values aren't compared with those of the two as separate defects, which may cost less.", "Only the nearest neighbours are listed, so longer bonds may be left out.", "Every value leaves out spin–orbit coupling, which in r²SCAN hardly changes the host's gap.", "The host was relaxed with its symmetry kept. On a coarser k-mesh that both codes took, VASP's gap with the supercell's PAW files differs from our DFT code's in HSE06 by −0.014 eV (−0.3%), and in DD-RSH-CAM by −0.007 eV (−0.1%).", "DD-RSH-CAM's share of exact exchange comes from the electronic permittivity in r²SCAN, and wasn't made self-consistent. Fitted to the screening in the random-phase approximation on r²SCAN's bands, its inverse range is 1.44 Å⁻¹.", "The search can still miss a lower structure. In 91 settled defects of a random sample, twelve further random starting structures at each charge that they held lowered the least energy at some Fermi level by over 0.1 eV in 11, in r²SCAN's first supercell. The median of those falls was 0.4 eV (17% of the gap), and the largest 1.9 eV. Counting unstable charges too, 27 of 424 states fell by over 0.1 eV. This record's search had one more round than was tested there, and how often that still misses a structure wasn't measured.", "At a charge of −3, the search's last stage replaced its earlier state, for a gain of under 0.5 eV. That earlier state could still be the lower in a larger supercell or a hybrid.", "To scale any error here, 0.1 eV is 1.9% of this crystal's gap in HSE06. The tests and other runs of ours that the methods' notes cite mostly used earlier builds of the programs."], "on r²SCAN": ["Aligned by the mean electrostatic potential, HSE06's valence-band top lies 0.70 eV below r²SCAN's, and its conduction-band bottom 0.42 eV above r²SCAN's, whose gap is 4.17 eV with the supercell's settings. Unless it is said below, a deep level stays put while those edges move, so its depth changes by that edge's shift.", "With r²SCAN, VASP also relaxed the states that are stable or nearly so in a larger supercell, of 144 atoms whose images lie 13.7 Å apart, and corrected them likewise. That changed their energies by +0.09 eV at +1, +0.05 eV at 0, +0.07 eV at −1, +0.06 eV at −2 and +0.09 eV at −3. The results include those changes, while the structures and the relaxation that follows a capture are the first cell's. Any other charge takes the change of the nearest one that was repeated. Counting from the valence-band top, the first cell alone gave (+1/−1) at 4.46 eV; (−1/−3) at 4.87 eV. Not all of that is settled.", "At a charge of +1, it has 6 O at 2.30 to 2.76 Å, and one Hf atom has moved 2.1 Å away from it. At a charge of 0, with one unpaired electron and 77% of the atoms' spin on two Zr, it has 6 O at 2.31 to 2.72 Å, and one Zr atom has moved 2.3 Å away from it. At a charge of −1, it has 6 O at 2.32 to 2.69 Å, and one Zr atom has moved 2.4 Å away from it. At a charge of −2, with one unpaired electron and 48% of the atoms' spin on one Zr, it has 6 O at 2.32 to 2.66 Å, and one Zr atom has moved 2.4 Å away from it. At a charge of −3, it has 6 O at 2.31 to 2.62 Å, and one Zr atom has moved 2.4 Å away from it.", "These energies put the crystal 53 meV per atom above its competing phases of other formulas, so it is taken as level with them, which narrows the chemical potentials' range or fixes them. From its element at 0 K, whatever else that would form, it costs 0.03 eV less.", "At a charge of 0 the defect can capture a hole from the valence-band top, which frees 4.43 eV. The atoms then rearrange, by 41.5 amu^½ Å in mass-weighted distance, and give 1.30 eV to phonons, so the emission peaks at 3.13 eV. Of that relaxation, 0.35 eV is the correction for the cell's size, mostly for the ions' polarisation beyond it. The motion and its forces are only those within the cell. An atom moves by 1.5 Å or more, even to the nearest copy of the final structure. Any error in HSE06's gap passes into these energies. So this capture's relaxation may include a step from one well to another, which one pair of parabolas doesn't describe, and no phonon energy, Huang–Rhys factor, barrier or width is given. The hole is taken from its band's edge, though by this method it first traps itself in this crystal, by 0.34 eV, which would lower the zero-phonon line by as much. In our tests of an earlier version of this method in GaN, emission peaks were 0.15 to 0.9 eV too low, or 4 to 26% of its gap.", "At a charge of −1 or −2 or −3 the defect has more electrons than its kind usually holds. The extra electrons may be trapped on the host's atoms beside it, and no run shows whether they would be lower if trapped far away.", "A charge more negative than 0 would be unusual for this defect, and isn't counted. Whether a charge more negative than 0 is stable isn't known, since that turns on an energy that this method can't give.", "These numbers aren't settled, and are only for information. With the Fermi level at the valence-band top, the formation energy came out at 9.53 eV at a charge of −1, 14.41 eV at −2 and 19.31 eV at −3. Counted from the valence-band top, the runs put the level (0/−1) at 4.48 eV, the level (−1/−2) at 4.88 eV and the level (−2/−3) at 4.90 eV.", "O₂ is taken as no richer than at 1000 K and 1 bar, and all else is at 0 K. No growth is in equilibrium with so unstable a crystal. ", "HSE06 often makes so wide a gap too narrow, by a few tenths of an eV or, in the widest, by over 2 eV, so levels may lie further from one edge or both than is given, and one just inside the true gap may be missed. The edges' error also passes into the formation energies of charged states, and of those with a shallow or localised carrier.", "The chemical potentials rest on energies at 0 K in r²SCAN, by our DFT code, of the elements, the host and any competing phases, each relaxed within its symmetry and searched for lower magnetic states in small cells. Those phases were picked from lists of known and predicted crystals by earlier calculations and learned potentials' estimates, so one may have been missed. Unmeasured cells that seem to be only the host with a little of the guest weren't counted.", "Between the charges +1 and 0 this K's Bader charge changes by only 0.01 e, so the carriers that make that difference probably lie mostly on the host's atoms.", "Between the charges 0 and −1 this K's Bader charge changes by only 0.01 e, so the carriers that make that difference probably lie mostly on the host's atoms.", "Between the charges −1 and −2 this K's Bader charge changes by only 0.01 e, so the carriers that make that difference probably lie mostly on the host's atoms.", "Between the charges −2 and −3 this K's Bader charge changes by only 0.01 e, so the carriers that make that difference probably lie mostly on the host's atoms.", "At a charge of −1, −2 and −3 it has in effect taken one Zr's site in the first supercell, so the atom without a site is the host's.", "At a charge of +1 and 0 it has pushed one Hf so far that it may have taken that atom's site, and left that atom as the interstitial. The two may then cost less apart."], "on HSE06": ["Our DFT code then relaxed the perfect cell and 14 of the defect's structures in HSE06, on the same lattice. The perfect cell's atoms moved by up to 0.01 Å, which gained 0.09 eV, and the defect's structures were given the same moves beforehand. The valence-band top and the gap of 5.36 eV are HSE06's by our DFT code for the crystal's own cell, whose atoms were relaxed likewise, but on a k-mesh and with its symmetry kept. That widened the gap by 0.06 eV.", "The study in r²SCAN has these doubts. A charge more negative than 0 would be unusual for this defect, and isn't counted. Whether a charge more negative than 0 is stable isn't known, since that turns on an energy that this method can't give. The hybrid started only from what was supplied, and from that study's structures and what those became in the other hybrid, so a level beside a charge of −1 isn't settled here either.", "At each structure's end our DFT code searched for a lower electronic state, with the net spin free. The atoms were held in that search, so it can miss a state that is lower only once they have moved. For the states that count it found none more than 0.03 eV lower.", "At a charge of −1 the defect was also relaxed from the structure and spin that it has in DD-RSH-CAM, which gave a lower state than it had until then. Last, this hybrid relaxed the defect straight from each supplied structure. At +1, 0, −1, −2 and −3 that gave the state that counts, whose gain on relaxing is from there.", "With r²SCAN, VASP also relaxed the states that are stable or nearly so in a larger supercell, of 144 atoms whose images lie 13.7 Å apart, and corrected them likewise. That changed their energies by +0.09 eV at +1, +0.05 eV at 0, +0.07 eV at −1, +0.06 eV at −2 and +0.09 eV at −3. HSE06 wasn't run in that cell, and its energies at those charges are given the same changes. Any other charge takes the change of the nearest one that was repeated.", "As the Fermi level rises through the gap, the defect's charge seems to go from +1 to 0, then −1, then −2, then −3. (+1/0) lies 4.56 eV above the valence-band top and 0.80 eV below the conduction-band bottom. (0/−1) isn't settled, and came out 4.62 eV above the valence-band top and 0.74 eV below the conduction-band bottom. (−1/−2) isn't settled, and came out 5.01 eV above the valence-band top and 0.34 eV below the conduction-band bottom. (−2/−3) isn't settled, and came out 5.06 eV above the valence-band top and 0.30 eV below the conduction-band bottom.", "Counting from the valence-band top, the study from r²SCAN's energies, in HSE06's gap of 5.30 eV on r²SCAN's structure, has (+1/0) at 4.43 eV; (0/−1) at 4.48 eV; (−1/−2) at 4.88 eV; (−2/−3) at 4.90 eV. Not all of that study's levels are settled.", "At a charge of +1, it has 6 O at 2.30 to 2.77 Å, and one Hf atom has moved 2.1 Å away from it. At a charge of 0, with one unpaired electron and 67% of the atoms' spin on two Zr, it has 6 O at 2.31 to 2.72 Å, and one Zr atom has moved 2.3 Å away from it. At a charge of −1, it has 6 O at 2.32 to 2.69 Å, and one Zr atom has moved 2.4 Å away from it. At a charge of −2, with one unpaired electron and 43% of the atoms' spin on one Zr, it has 6 O at 2.32 to 2.65 Å, and one Zr atom has moved 2.4 Å away from it. At a charge of −3, it has 6 O at 2.31 to 2.63 Å, and one Zr atom has moved 2.4 Å away from it.", "The defect's own relaxation in HSE06 gained 0.02 eV at +1, 0.02 eV at 0, 0.02 eV at −1, 0.02 eV at −2 and 0.02 eV at −3.", "At a charge of 0 the defect can capture a hole from the valence-band top, which frees 4.56 eV. The atoms then rearrange, by 41.4 amu^½ Å in mass-weighted distance, and give 1.29 eV to phonons, so the emission peaks at 3.26 eV. Of that relaxation, 0.36 eV is the correction for the cell's size, mostly for the ions' polarisation beyond it. The motion and its forces are only those within the cell. An atom moves by 1.5 Å or more, even to the nearest copy of the final structure. Any error in HSE06's gap passes into these energies. So this capture's relaxation may include a step from one well to another, which one pair of parabolas doesn't describe, and no phonon energy, Huang–Rhys factor, barrier or width is given. This hybrid's light, as it's calculated here, wasn't checked against measurement.", "That near the conduction-band bottom, and at so high a charge, (−2/−3) may not lie in the gap at all, given the error of the correction for the cell's size. At a charge of −1 or −2 or −3 the defect has more electrons than its kind usually holds. The extra electrons may be trapped on the host's atoms beside it, and no run shows whether they would be lower if trapped far away.", "HSE06 often makes so wide a gap too narrow, by a few tenths of an eV or, in the widest, by over 2 eV, so levels may lie further from one edge or both than is given, and one just inside the true gap may be missed.", "At a charge of −1, −2 and −3 it has in effect taken one Zr's site in the first supercell, so the atom without a site is the host's.", "At a charge of +1 and 0 it has pushed one Hf so far that it may have taken that atom's site, and left that atom as the interstitial. The two may then cost less apart."], "on DD-RSH-CAM": ["Our DFT code then relaxed the perfect cell and 14 of the defect's structures in DD-RSH-CAM, on the same lattice. The perfect cell's atoms moved by up to 0.02 Å, which gained 0.13 eV, and the defect's structures were given the same moves beforehand. The valence-band top and the gap of 6.52 eV are DD-RSH-CAM's by our DFT code for the crystal's own cell, whose atoms were relaxed likewise, but on a k-mesh and with its symmetry kept. That widened the gap by 0.09 eV. DD-RSH-CAM's share of exact exchange falls from 100% at short range to 22% at long range, which is the inverse of the crystal's electronic permittivity, and is half way between at 0.3 Å. Where a band edge is made of d levels whose shell isn't full, DD-RSH-CAM's gap can be far too wide: by 1 to 3 eV in the monoxides from MnO to NiO (Liu et al., 2020, J. Phys.: Condens. Matter 32, 015502). In our tests it is 0.7 eV too wide in TiO₂, whose shell is empty, and in LiCoO₂, whose cobalt has no moment, it is 6.5 eV where HSE06 gives 4.2.", "The study in r²SCAN has these doubts. A charge more negative than 0 would be unusual for this defect, and isn't counted. Whether a charge more negative than 0 is stable isn't known, since that turns on an energy that this method can't give. The hybrid started only from what was supplied, and from that study's structures and what those became in the other hybrid, so a level beside a charge of −1 isn't settled here either.", "At each structure's end our DFT code searched for a lower electronic state, with the net spin free. The atoms were held in that search, so it can miss a state that is lower only once they have moved. For the states that count it found none more than 0.03 eV lower.", "At a charge of −1 the defect was also relaxed from the structure and spin that it has in HSE06, which gave no clearly lower state that it holds tightly. Last, this hybrid relaxed the defect straight from each supplied structure. At +1, 0, −1, −2 and −3 that gave the state that counts, whose gain on relaxing is from there.", "With r²SCAN, VASP also relaxed the states that are stable or nearly so in a larger supercell, of 144 atoms whose images lie 13.7 Å apart, and corrected them likewise. That changed their energies by +0.09 eV at +1, +0.05 eV at 0, +0.07 eV at −1, +0.06 eV at −2 and +0.09 eV at −3. DD-RSH-CAM wasn't run in that cell, and its energies at those charges are given the same changes. Any other charge takes the change of the nearest one that was repeated.", "As the Fermi level rises through the gap, the defect's charge seems to go from +1 to 0, then −1, then −2, then −3. (+1/0) lies 5.34 eV above the valence-band top and 1.18 eV below the conduction-band bottom. (0/−1) isn't settled, and came out 5.46 eV above the valence-band top and 1.06 eV below the conduction-band bottom. (−1/−2) isn't settled, and came out 5.84 eV above the valence-band top and 0.68 eV below the conduction-band bottom. (−2/−3) isn't settled, and came out 5.91 eV above the valence-band top and 0.61 eV below the conduction-band bottom.", "Counting from the valence-band top, the study from r²SCAN's energies, in HSE06's gap of 5.3 eV, has (+1/0) at 4.43 eV; (0/−1) at 4.48 eV; (−1/−2) at 4.88 eV; (−2/−3) at 4.90 eV. That puts (+1/0) 0.87 eV, (0/−1) 0.82 eV, (−1/−2) 0.42 eV and (−2/−3) 0.40 eV below HSE06's conduction-band bottom. Not all of that study's levels are settled.", "At a charge of +1, it has 6 O at 2.30 to 2.76 Å, and one Hf atom has moved 2.1 Å away from it. At a charge of 0, with one unpaired electron and 68% of the atoms' spin on two Zr, it has 6 O at 2.30 to 2.72 Å, and one Zr atom has moved 2.3 Å away from it. At a charge of −1, it has 6 O at 2.32 to 2.69 Å, and one Zr atom has moved 2.4 Å away from it. At a charge of −2, with one unpaired electron and 44% of the atoms' spin on one Zr, it has 6 O at 2.31 to 2.65 Å, and one Zr atom has moved 2.4 Å away from it. At a charge of −3, it has 6 O at 2.32 to 2.63 Å, and one Zr atom has moved 2.4 Å away from it.", "The defect's own relaxation in DD-RSH-CAM gained 0.05 eV at +1, 0.07 eV at 0, 0.07 eV at −1, 0.06 eV at −2 and 0.06 eV at −3.", "At a charge of 0 the defect can capture a hole from the valence-band top, which frees 5.34 eV. The atoms then rearrange, by 41.3 amu^½ Å in mass-weighted distance, and give 1.47 eV to phonons, so the emission peaks at 3.88 eV. Of that relaxation, 0.37 eV is the correction for the cell's size, mostly for the ions' polarisation beyond it. The motion and its forces are only those within the cell. An atom moves by 1.5 Å or more, even to the nearest copy of the final structure. Any error in DD-RSH-CAM's gap passes into these energies. So this capture's relaxation may include a step from one well to another, which one pair of parabolas doesn't describe, and no phonon energy, Huang–Rhys factor, barrier or width is given. This hybrid's light, as it's calculated here, wasn't checked against measurement.", "At a charge of −1 or −2 or −3 the defect has more electrons than its kind usually holds. The extra electrons may be trapped on the host's atoms beside it, and no run shows whether they would be lower if trapped far away.", "At a charge of 0, −1, −2 and −3 it has in effect taken one Zr's site in the first supercell, so the atom without a site is the host's.", "At a charge of +1 it has pushed one Hf so far that it may have taken that atom's site, and left that atom as the interstitial. The two may then cost less apart."]}, "run_times": ["HSE06 single point, with a search for lower states, in our DFT code (72 atoms): 493 s on 8 vCPUs (AMD EPYC).", "HSE06 relaxation, with a search for lower states, in our DFT code, 10 runs (72 to 73 atoms): 308 to 6,108 s each on 8 vCPUs (AMD EPYC, Intel Xeon).", "HSE06 band edges of the host in our DFT code (6 atoms): 9 s on 16 vCPUs (AMD EPYC).", "HSE06 relaxation of the host's own cell in our DFT code (6 atoms): 38 s on 8 vCPUs (Intel Xeon).", "HSE06 band edges of the host in our DFT code (6 atoms): 15 s on 8 vCPUs (AMD EPYC).", "DD-RSH-CAM single point, with a search for lower states, in our DFT code (72 atoms): 762 s on 8 vCPUs (AMD EPYC).", "DD-RSH-CAM relaxation, with a search for lower states, in our DFT code, 11 runs (72 to 73 atoms): 475 to 14,943 s each on 8 vCPUs (AMD EPYC, Intel Xeon).", "DD-RSH-CAM band edges of the host in our DFT code (6 atoms): 15 s on 16 vCPUs (AMD EPYC).", "DD-RSH-CAM relaxation of the host's own cell in our DFT code (6 atoms): 37 s on 8 vCPUs (AMD EPYC).", "DD-RSH-CAM band edges of the host in our DFT code (6 atoms): 45 s on 8 vCPUs (Intel Xeon).", "HSE06 relaxation, with a search for lower states, in our DFT code, 6 runs (73 atoms): 20 to 62 s each on one H100.", "HSE06 single point, with a search for lower states, in our DFT code (73 atoms): 31 s on one H100.", "DD-RSH-CAM relaxation, with a search for lower states, in our DFT code, 6 runs (73 atoms): 35 to 63 s each on one H100.", "DD-RSH-CAM single point, with a search for lower states, in our DFT code (73 atoms): 22 s on one H100.", "HSE06 single point of a reference in our DFT code (1 atoms): 16 s on 8 vCPUs (AMD EPYC).", "r²SCAN single point, with a search for lower states, in our DFT code, 6 runs (72 to 73 atoms): 51 to 226 s each on 8 vCPUs (AMD EPYC, AMD EPYC 9755).", "r²SCAN single point of a reference in our DFT code (1 atoms): 4 s on 8 vCPUs (AMD EPYC).", "G₀W₀ of the host in our DFT code (6 atoms): 7 s on 16 vCPUs (AMD EPYC).", "G₀W₀ of a doped supercell in our DFT code, 2 runs (73 atoms): 103 to 217 s each on 16 vCPUs (AMD EPYC, Intel Xeon)."]}